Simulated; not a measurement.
{"formula": "YBi3S6", "space_group": "P2_1/m", "property": "infrared spectrum", "method": {"name": "r²SCAN+rVV10, from the harmonic vibrations at Γ and the Born charges, with the response to a field in r²SCAN", "program": "dft", "known_error": "In our tests of r²SCAN on 200 measured infrared and Raman lines of 41 crystals, half of the frequencies were within 1.6% and nine in ten within 7%, soft ones worst, but no intensity was compared with a measurement."}, "notes": ["By symmetry, the optical modes are 20Ag + 10Bg, seen in Raman spectra alone; and 9Au + 18Bu, seen in infrared spectra alone.", "Only a few kinds of bond are examined in naming a mode's motion, so it may also stretch others.", "The lines are at their harmonic, transverse frequencies. Stability away from Γ wasn't calculated. Intensities are areas, averaged over directions and for a mole of the formula as it's written. A relative one has the largest as 100, and is null where symmetry forbids the line. Brackets give the direction of the field that is absorbed. Only the main shares of the kinetic energy are given.", "The values leave out spin–orbit coupling.", "The remaining notes are on the crystal's structure and ground state.", "Without spin–orbit coupling, the gap in r²SCAN+rVV10 of a compound of Pb, Bi or Po can be far wider than the real one, as it is in PbTe and Bi₂Te₃.", "With spin–orbit coupling a gap in r²SCAN+rVV10 is usually too narrow, so it needn't be nearer the real one than the gap without."], "structure": {"cell": {"a": 11.54, "b": 3.937, "c": 11.412, "beta": 104.89}, "sites": [["Y", "2e", 0.1848, 0.25, 0.0367], ["Bi", "2e", 0.334, 0.25, 0.4236], ["Bi", "2e", 0.589, 0.25, 0.1548], ["Bi", "2e", 0.9865, 0.25, 0.6936], ["S", "2e", 0.1174, 0.25, 0.4669], ["S", "2e", 0.254, 0.25, 0.8075], ["S", "2e", 0.5951, 0.25, 0.4167], ["S", "2e", 0.6198, 0.25, 0.9331], ["S", "2e", 0.7897, 0.25, 0.7707], ["S", "2e", 0.9598, 0.25, 0.1046]], "relaxed_in": "r²SCAN+rVV10", "starting_structure": "a calculated one from the Alexandria database"}, "values": {"infrared_active_lines": 27, "strongest_line_cm-1": 157, "its_intensity_km_per_mol": 2122, "total_intensity_km_per_mol": 6767, "highest_polar_longitudinal_frequency_cm-1": 320, "lines": [{"frequency_cm-1": 26, "symmetry": "Au (∥ b)", "relative_intensity": 0, "raman_active": false, "kinetic_energy": "Bi 87%"}, {"frequency_cm-1": 32, "symmetry": "Bg", "relative_intensity": null, "raman_active": true, "kinetic_energy": "Bi 93%"}, {"frequency_cm-1": 41, "symmetry": "Au (∥ b)", "relative_intensity": 0, "raman_active": false, "kinetic_energy": "Bi 95%"}, {"frequency_cm-1": 43, "symmetry": "Bu (⊥ b)", "relative_intensity": 1, "raman_active": false, "kinetic_energy": "Bi 77%, S 17%"}, {"frequency_cm-1": 45, "symmetry": "Ag", "relative_intensity": null, "raman_active": true, "kinetic_energy": "Bi 88%"}, {"frequency_cm-1": 46, "symmetry": "Bg", "relative_intensity": null, "raman_active": true, "kinetic_energy": "Bi 94%"}, {"frequency_cm-1": 46, "symmetry": "Bg", "relative_intensity": null, "raman_active": true, "kinetic_energy": "Bi 94%"}, {"frequency_cm-1": 51, "symmetry": "Ag", "relative_intensity": null, "raman_active": true, "kinetic_energy": "Bi 81%"}, {"frequency_cm-1": 58, "symmetry": "Ag", "relative_intensity": null, "raman_active": true, "kinetic_energy": "Bi 89%"}, {"frequency_cm-1": 59, "symmetry": "Bu (⊥ b)", "relative_intensity": 3, "raman_active": false, "kinetic_energy": "Bi 79%"}, {"frequency_cm-1": 66, "symmetry": "Bu (⊥ b)", "relative_intensity": 3, "raman_active": false, "kinetic_energy": "Bi 86%"}, {"frequency_cm-1": 74, "symmetry": "Ag", "relative_intensity": null, "raman_active": true, "kinetic_energy": "Bi 76%, S 19%"}, {"frequency_cm-1": 75, "symmetry": "Au (∥ b)", "relative_intensity": 12, "raman_active": false, "kinetic_energy": "Y 52%, Bi 24%, S 23%"}, {"frequency_cm-1": 83, "symmetry": "Ag", "relative_intensity": null, "raman_active": true, "kinetic_energy": "Bi 91%"}, {"frequency_cm-1": 97, "symmetry": "Bg", "relative_intensity": null, "raman_active": true, "kinetic_energy": "Y 87%"}, {"frequency_cm-1": 99, "symmetry": "Bu (⊥ b)", "relative_intensity": 0, "raman_active": false, "kinetic_energy": "Bi 84%"}, {"frequency_cm-1": 107, "symmetry": "Ag", "relative_intensity": null, "raman_active": true, "kinetic_energy": "Bi 74%, Y 16%"}, {"frequency_cm-1": 110, "symmetry": "Bu (⊥ b)", "relative_intensity": 27, "raman_active": false, "kinetic_energy": "S 42%, Bi 37%, Y 21%"}, {"frequency_cm-1": 121, "symmetry": "Bu (⊥ b)", "relative_intensity": 16, "raman_active": false, "kinetic_energy": "Y 44%, S 29%, Bi 26%"}, {"frequency_cm-1": 125, "symmetry": "Bu (⊥ b)", "relative_intensity": 8, "raman_active": false, "kinetic_energy": "S 69%, Y 20%"}, {"frequency_cm-1": 128, "symmetry": "Ag", "relative_intensity": null, "raman_active": true, "kinetic_energy": "S 55%, Bi 27%, Y 18%"}, {"frequency_cm-1": 135, "symmetry": "Au (∥ b)", "relative_intensity": 0, "raman_active": false, "kinetic_energy": "S 91%", "motion": "stretches Bi–S"}, {"frequency_cm-1": 139, "symmetry": "Ag", "relative_intensity": null, "raman_active": true, "kinetic_energy": "Y 76%, S 17%"}, {"frequency_cm-1": 153, "symmetry": "Bg", "relative_intensity": null, "raman_active": true, "kinetic_energy": "S 94%", "motion": "stretches Bi–S"}, {"frequency_cm-1": 157, "symmetry": "Au (∥ b)", "relative_intensity": 100, "raman_active": false, "kinetic_energy": "S 64%, Y 31%", "motion": "stretches Y–S and Bi–S"}, {"frequency_cm-1": 162, "symmetry": "Ag", "relative_intensity": null, "raman_active": true, "kinetic_energy": "S 73%, Y 15%"}, {"frequency_cm-1": 164, "symmetry": "Ag", "relative_intensity": null, "raman_active": true, "kinetic_energy": "S 60%, Y 35%", "motion": "stretches Y–S and Bi–S"}, {"frequency_cm-1": 168, "symmetry": "Bg", "relative_intensity": null, "raman_active": true, "kinetic_energy": "S 95%", "motion": "stretches Y–S and Bi–S"}, {"frequency_cm-1": 178, "symmetry": "Bu (⊥ b)", "relative_intensity": 33, "raman_active": false, "kinetic_energy": "S 78%, Y 15%", "motion": "stretches Y–S and Bi–S"}, {"frequency_cm-1": 180, "symmetry": "Bu (⊥ b)", "relative_intensity": 13, "raman_active": false, "kinetic_energy": "S 77%, Y 21%", "motion": "stretches Y–S"}, {"frequency_cm-1": 181, "symmetry": "Au (∥ b)", "relative_intensity": 0, "raman_active": false, "kinetic_energy": "S 98%", "motion": "stretches Bi–S"}, {"frequency_cm-1": 188, "symmetry": "Ag", "relative_intensity": null, "raman_active": true, "kinetic_energy": "S 91%"}, {"frequency_cm-1": 189, "symmetry": "Bg", "relative_intensity": null, "raman_active": true, "kinetic_energy": "S 95%", "motion": "stretches Bi–S"}, {"frequency_cm-1": 194, "symmetry": "Bu (⊥ b)", "relative_intensity": 16, "raman_active": false, "kinetic_energy": "S 90%", "motion": "stretches Bi–S"}, {"frequency_cm-1": 202, "symmetry": "Bu (⊥ b)", "relative_intensity": 37, "raman_active": false, "kinetic_energy": "S 71%, Y 22%", "motion": "stretches Bi–S and Y–S"}, {"frequency_cm-1": 208, "symmetry": "Ag", "relative_intensity": null, "raman_active": true, "kinetic_energy": "S 91%", "motion": "stretches Bi–S and Y–S"}, {"frequency_cm-1": 214, "symmetry": "Au (∥ b)", "relative_intensity": 2, "raman_active": false, "kinetic_energy": "S 93%", "motion": "stretches Bi–S and Y–S"}, {"frequency_cm-1": 216, "symmetry": "Ag", "relative_intensity": null, "raman_active": true, "kinetic_energy": "S 90%", "motion": "stretches Y–S and Bi–S"}, {"frequency_cm-1": 220, "symmetry": "Au (∥ b)", "relative_intensity": 3, "raman_active": false, "kinetic_energy": "S 96%", "motion": "stretches Bi–S"}, {"frequency_cm-1": 225, "symmetry": "Bg", "relative_intensity": null, "raman_active": true, "kinetic_energy": "S 97%", "motion": "stretches Bi–S"}, {"frequency_cm-1": 225, "symmetry": "Bu (⊥ b)", "relative_intensity": 10, "raman_active": false, "kinetic_energy": "S 96%", "motion": "stretches Bi–S"}, {"frequency_cm-1": 232, "symmetry": "Bu (⊥ b)", "relative_intensity": 10, "raman_active": false, "kinetic_energy": "S 93%", "motion": "stretches Bi–S"}, {"frequency_cm-1": 232, "symmetry": "Ag", "relative_intensity": null, "raman_active": true, "kinetic_energy": "S 94%", "motion": "stretches Bi–S"}, {"frequency_cm-1": 233, "symmetry": "Bg", "relative_intensity": null, "raman_active": true, "kinetic_energy": "S 94%", "motion": "stretches Bi–S and Y–S"}, {"frequency_cm-1": 246, "symmetry": "Ag", "relative_intensity": null, "raman_active": true, "kinetic_energy": "S 94%", "motion": "stretches Bi–S"}, {"frequency_cm-1": 247, "symmetry": "Bg", "relative_intensity": null, "raman_active": true, "kinetic_energy": "S 95%", "motion": "stretches Bi–S"}, {"frequency_cm-1": 248, "symmetry": "Au (∥ b)", "relative_intensity": 6, "raman_active": false, "kinetic_energy": "S 96%", "motion": "stretches Bi–S"}, {"frequency_cm-1": 250, "symmetry": "Ag", "relative_intensity": null, "raman_active": true, "kinetic_energy": "S 92%", "motion": "stretches Bi–S"}, {"frequency_cm-1": 259, "symmetry": "Bu (⊥ b)", "relative_intensity": 8, "raman_active": false, "kinetic_energy": "S 92%", "motion": "stretches Bi–S"}, {"frequency_cm-1": 277, "symmetry": "Ag", "relative_intensity": null, "raman_active": true, "kinetic_energy": "S 95%", "motion": "stretches Bi–S"}, {"frequency_cm-1": 279, "symmetry": "Bu (⊥ b)", "relative_intensity": 2, "raman_active": false, "kinetic_energy": "S 93%", "motion": "stretches Y–S and Bi–S"}, {"frequency_cm-1": 287, "symmetry": "Ag", "relative_intensity": null, "raman_active": true, "kinetic_energy": "S 95%", "motion": "stretches Bi–S"}, {"frequency_cm-1": 288, "symmetry": "Bu (⊥ b)", "relative_intensity": 6, "raman_active": false, "kinetic_energy": "S 96%", "motion": "stretches Bi–S"}, {"frequency_cm-1": 297, "symmetry": "Bu (⊥ b)", "relative_intensity": 1, "raman_active": false, "kinetic_energy": "S 91%", "motion": "stretches Bi–S"}, {"frequency_cm-1": 310, "symmetry": "Ag", "relative_intensity": null, "raman_active": true, "kinetic_energy": "S 95%", "motion": "stretches Bi–S"}, {"frequency_cm-1": 312, "symmetry": "Ag", "relative_intensity": null, "raman_active": true, "kinetic_energy": "S 93%", "motion": "stretches Bi–S"}, {"frequency_cm-1": 318, "symmetry": "Bu (⊥ b)", "relative_intensity": 0, "raman_active": false, "kinetic_energy": "S 94%", "motion": "stretches Bi–S"}]}, "ground_state": {"method": "r²SCAN+rVV10", "program": "dft", "energy_above_hull_meV_per_atom": 19, "magnetic_order": "none"}, "notes_on_the_results": {"notes": ["The Born charges, as means over directions and each element's atoms, are 4.20 for Y, 4.59 for Bi and −3.00 for S. A line's dipole needn't follow from the mean Born charges, since their principal values run from 2.04 to 6.47 for Bi and from −4.03 to −1.31 for S."]}, "run_times": {"this_property": ["r²SCAN+rVV10 finite-difference Γ-point phonons with their ground state (20 atoms, 36 k-points): 12 s on one H100 GPU.", "r²SCAN DFPT permittivity and Born charges with their ground state (20 atoms, 36 k-points, further k-points of its own for the field's response): 2.2 min on 4 vCPUs (Intel Xeon 6975P-C).", "Together these used 8.9 vCPU-minutes and 12 s of an H100."]}}